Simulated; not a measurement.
{"formula": "LuAsP4", "space_group": "P2_1/m", "property": "effective masses", "method": {"name": "r²SCAN without spin–orbit coupling or phonons, as the bare bands' conductivity masses, averaged over each edge's carriers at 300 K", "program": "The DFT code and BoltzTraP2 26.3.1"}, "notes": ["A carrier's mass is the harmonic mean over directions.", "The distance to the next band is the least at one k-point, among the states within 0.1 eV of the edge.", "Coordinates of k are in the reciprocal axes of the conventional cell."], "caution": "Some of these results are doubtful; see the notes after them.", "structure": {"cell": {"a": 4.953, "b": 9.42, "c": 5.342, "beta": 102.05}, "sites": [["Lu", "2e", 0.0161, 0.25, 0.1569], ["As", "2e", 0.746, 0.25, 0.6144], ["P", "4f", 0.2851, 0.0257, 0.9053], ["P", "4f", 0.3825, 0.0904, 0.5455]], "relaxed_in": "r²SCAN", "starting_structure": "a calculated one, made by putting other elements into a structure from the Materials Project or the Crystallography Open Database and relaxing it with the learned potential PET-OMat"}, "values": {"electron_mass_mₑ": 0.43, "electron_masses_by_direction_mₑ": {"normal to the bc plane": 0.33, "along c": 0.4, "along b": 0.68}, "electron_density_of_states_mass_mₑ": 0.63, "effective_density_of_conduction_states_at_300_K_per_cm3": 1.3e+19, "conduction_bottom_at": "near k = (0, 0.15, 0.5)", "distance_to_the_next_conduction_band_eV": 0.83, "hole_mass_mₑ": 0.82, "hole_masses_by_direction_mₑ": {"at 17° from a": 0.67, "along b": 0.79, "at 17° from the normal to the ab plane": 1.1}, "hole_density_of_states_mass_mₑ": 0.78, "effective_density_of_valence_states_at_300_K_per_cm3": 1.7e+19, "valence_top_at": "zone-boundary point k = (0.5, 0, 0)", "distance_to_the_next_valence_band_eV": 0.13}, "ground_state": {"method": "r²SCAN", "program": "dft", "energy_above_hull_meV_per_atom": 27, "magnetic_order": "none"}, "notes_on_the_results": {"notes": ["The gap of these bands, 0.44 eV, is well under HSE06's with spin–orbit coupling, 0.77, so their edges may be other states than the real ones, or have other shapes.", "The remaining notes are on the crystal's structure and ground state.", "In r²SCAN, a gap as narrow as this crystal's is often half the real one, or less."], "on_the_method": {"known_error": "These bands' gap is far from HSE06's, which our tests don't cover, and a light band's mass can then be off by a factor of two or more."}}, "run_times": {"this_property": ["r²SCAN single point with band energies, 6 runs (12 atoms, 108 k-points): from 9 s (bands at 74 k-points) to 20 s (bands at 286 k-points) on 16 vCPUs, summing to 85 s.", "r²SCAN single point with band energies (12 atoms, 108 k-points, bands at 1 k-point): 16 s on 4 vCPUs (Intel Xeon).", "BoltzTraP2, band interpolation and Boltzmann transport (12 atoms, 3 bands, 663 irreducible k-points): 31 s on 4 vCPUs (AMD EPYC).", "Together these used 26 vCPU-minutes."]}}